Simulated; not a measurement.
{"formula": "AgTiF6", "space_group": "C2/m", "property": "magnetic ground state among collinear orders", "method": {"name": "r²SCAN+rVV10", "program": "dft", "known_error": "On insulators without a U in our tests, it told rightly whether a magnet has a net moment or is an antiferromagnet in 124 of 135, missed measured ordered moments by 0.4 μB on average, and gave an order to 9 of 22 that really have none. Its competing phases and elements may have used one too. Put on one zero, their energies agreed within 0.13 meV per atom in nine of ten, but about one magnetic run in fifty ended in another state."}, "notes": ["The moments are spins alone, and a site's is that within a sphere whose radius is about 0.4 of its atom's shortest bond.", "A label such as F2 counts that element's sites, in the structure's order.", "Without a U, the gap in r²SCAN+rVV10 of a compound with moments on an open d shell can be several times too narrow."], "caution": "Some of these results are doubtful; see the notes after them.", "values": {"magnetic_order": "antiferromagnetic", "kind_of_order_is_decided_in_this_method": true, "net_moment_μB_per_formula_unit": 0.0, "site_moments_μB": {"Ag": [0.62, -0.62], "F2": [0.07, -0.07]}, "list_of_orders": [{"order": "the ground state's order (spins opposed in all of the Ag–Ag pairs at 5.12 Å and none at 5.66 Å)", "energy_meV_per_magnetic_atom": -6.6}, {"order": "spins opposed in 1/3 of the Ag–Ag pairs at 5.12 Å and none at 5.66 Å", "energy_meV_per_magnetic_atom": -6.5}, {"order": "spins opposed in 1/3 of the Ag–Ag pairs at 5.12 Å and all at 5.66 Å", "energy_meV_per_magnetic_atom": -5.6}, {"order": "spins opposed in 2/3 of the Ag–Ag pairs at 5.12 Å and all at 5.66 Å", "energy_meV_per_magnetic_atom": -0.2}, {"order": "parallel spins", "energy_meV_per_magnetic_atom": 0}]}, "structure": {"cell": {"a": 8.528, "b": 5.664, "c": 5.111, "beta": 117.34}, "sites": [["Ag", "2a", 0, 0, 0], ["Ti", "2d", 0, 0.5, 0.5], ["F", "4i", 0.2787, 0, 0.474], ["F", "8j", 0.0759, 0.2642, 0.795]], "relaxed_in": "r²SCAN+rVV10", "starting_structure": "a calculated one from the Alexandria database"}, "ground_state": {"method": "r²SCAN+rVV10", "program": "dft", "energy_above_hull_meV_per_atom": 13}, "notes_on_the_results": {"notes": ["By their coarse meshes of k-points, the list's energies can be several meV off.", "Another structure of this formula, a measured one (COD 1509334) in space group P-1, lies 13 meV per atom below the crystal.", "Spins are opposed in all of the Ag–Ag pairs at 5.12 Å and in none at 5.66 Å.", "This is the lowest state found from seven collinear starts. The list's distances and energies, per Ag, are from rougher runs with fewer k-points, on the structure relaxed from parallel spins. With the two compared states relaxed and with the full k-points, this state lies 6.6 meV per Ag below parallel spins. The list leaves out further states, from +0.4 up."]}}